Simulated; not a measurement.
{"material": "amorphous Hf₅₆Al₂₄Y₂₀ oxynitride with 17% N", "nominal_atomic_percent": {"Al": 9.09, "Hf": 21.21, "N": 10.56, "O": 51.57, "Y": 7.57}, "how_its_cells_were_made": "The learned potential PET-MAD-S 1.6 cooled 6 melts of about 100 atoms (starting temperature 4400 to 4500 K) at 97 to 99 K/ps, with its pressure corrected to DFT's, to 45% of their starting temperature, and then to 300 K in a few ps. VASP, in r²SCAN+rVV10 without spin, then relaxed each glass's atoms and volume at 0 K. Springs kept the hot anions from pairing. So fast a quench leaves more disorder than a real glass has, and the composition may really crystallise or unmix.", "cell": "Number 1 of 6. One cell's values scatter about the glass's.", "atoms_in_the_cell": {"Al": 9, "Hf": 22, "N": 11, "O": 53, "Y": 8}, "structure": {"method": "A learned potential's quench, last relaxed in r²SCAN+rVV10 by our DFT code.", "cubic_cell_side_angstrom": 10.995, "positions_angstrom": {"Al": [[2.84, 6.72, 9.39], [8.22, 2.59, 7.4], [4.62, 2.12, 3.87], [10.67, 6.87, 0.53], [1.4, 4.01, 8.13], [10.11, 0.27, 6.77], [3.61, 1.6, 0.87], [2.78, 8.57, 7.73], [1.54, 10.38, 6.12]], "Hf": [[5.26, 10.37, 1.63], [0.28, 0.51, 1.23], [8.43, 0.73, 9.69], [8.42, 8.03, 9.97], [8.14, 5.84, 2.3], [2.89, 2.03, 6.16], [10.43, 6.37, 8.38], [1.4, 1.02, 8.74], [1.33, 3.07, 2.85], [9.12, 2.22, 4.09], [5.21, 10.93, 6.66], [2.67, 4.57, 0.25], [7.38, 4.93, 8.75], [1.04, 6.16, 3.04], [4.55, 9.75, 9.72], [10.91, 9.0, 4.19], [4.42, 5.65, 3.37], [8.81, 9.1, 1.69], [5.18, 2.0, 9.44], [5.83, 6.65, 0.19], [2.97, 8.08, 0.97], [0.43, 9.23, 9.4]], "N": [[9.76, 5.91, 10.21], [5.1, 1.84, 5.65], [5.2, 8.72, 0.3], [10.32, 8.62, 0.09], [4.1, 3.12, 10.94], [7.79, 7.44, 0.93], [8.51, 3.3, 5.76], [4.45, 0.41, 10.81], [0.93, 1.21, 6.66], [2.71, 8.59, 9.88], [3.83, 6.24, 10.9]], "O": [[6.56, 4.75, 10.53], [2.82, 2.41, 4.14], [2.01, 1.55, 1.56], [5.84, 0.24, 8.55], [1.44, 8.13, 2.94], [4.09, 7.44, 2.56], [0.15, 4.34, 3.91], [7.9, 5.59, 4.21], [1.39, 6.57, 0.9], [6.11, 5.35, 7.32], [6.49, 9.57, 6.03], [5.17, 6.21, 5.08], [1.19, 10.92, 10.5], [4.48, 9.21, 7.69], [8.48, 4.0, 1.61], [1.19, 7.47, 8.26], [7.31, 10.33, 1.94], [4.81, 1.48, 2.21], [8.55, 0.91, 7.6], [3.31, 10.9, 5.9], [9.26, 0.55, 5.09], [7.45, 1.76, 3.32], [5.28, 3.74, 3.55], [0.11, 6.95, 4.82], [6.54, 2.99, 8.01], [1.88, 5.19, 9.37], [5.23, 10.17, 3.66], [2.4, 8.44, 5.98], [7.98, 9.94, 10.25], [1.39, 10.36, 4.31], [8.87, 3.37, 8.88], [3.37, 1.57, 8.24], [3.23, 9.89, 1.84], [0.29, 4.99, 7.13], [2.76, 4.61, 2.31], [10.47, 10.94, 8.65], [6.07, 5.55, 1.95], [10.69, 1.88, 2.74], [9.79, 1.3, 0.09], [6.96, 1.84, 10.58], [2.62, 3.9, 6.88], [2.61, 5.93, 4.3], [1.84, 10.07, 7.94], [10.52, 10.11, 2.37], [8.75, 5.95, 7.41], [8.83, 8.78, 3.69], [10.78, 9.69, 6.14], [0.75, 2.83, 9.25], [6.76, 7.08, 9.25], [3.62, 6.85, 7.79], [10.1, 6.5, 2.18], [0.76, 3.9, 1.01], [9.75, 8.28, 8.47]], "Y": [[9.64, 5.28, 5.46], [7.39, 10.47, 4.21], [3.25, 9.23, 3.99], [5.69, 7.39, 6.88], [6.28, 4.03, 5.6], [6.39, 3.2, 1.39], [9.94, 3.63, 10.87], [2.06, 6.21, 6.25]]}}, "density": {"method": "The volume that VASP's r²SCAN+rVV10 gave after the learned potential's quench.", "known_error": "It was 4% from the measured density (root mean square) in 45 oxide glasses and dense films.", "g_per_cm3": 7.35}, "thermal_conductivity": {"method": "Calculated by the harmonic theory of Allen and Feldman, in r²SCAN+rVV10 without spin, by our plane-wave PAW DFT code. That relaxed the cell's atoms again at its volume, to 0.003 eV/Å, and found its force constants by perturbation theory, at 500 eV and Γ. They were interpolated to 4×4×4 wavevectors, with the long-ranged forces of the Born charges. A mode's diffusivity sums its couplings to the others by the heat flux, and we gave that sum's delta function a Gaussian's standard deviation of 1.1 meV, which is four spacings of the lower half of the modes. The modes have Bose–Einstein statistics, and the structure is frozen at every temperature. Anharmonicity, the long free paths of sound waves, any electrons' heat and a film's interfaces are left out.", "known_error": "It usually reads low, and it failed its check on films. For about 55 bulk oxide glasses at room temperature, it gave a median 0.8 of the measured value, and 0.65 to 1.1 for eight in ten. About a quarter of those were measured as diffusivities, which we multiplied by our own heat capacities. For 19 oxide and nitride films the median was 0.8 too, but that range was 0.5 to 1.6, and it predicted the changes between one laboratory's films no better than assuming none. In–Zn and In–Ga–Zn oxides read 0.45 to 0.75, and no oxide of Hf or Zr could be checked. Other temperatures are nearly unchecked, and the cold values can be much lower still, as Si₃N₄'s was at 100 K.", "cautions": ["Some of these results are doubtful; see the notes after them."], "at_300_k_w_per_m_k": 0.746, "along_x_y_and_z_at_300_k_w_per_m_k": [0.713, 0.725, 0.799], "by_temperature_w_per_m_k": {"100 K": 0.359, "150 K": 0.497, "200 K": 0.605, "250 K": 0.686, "300 K": 0.746, "400 K": 0.821, "500 K": 0.864, "600 K": 0.89}, "notes_on_the_results": {"cautions": ["In this cell, some interpolated modes away from Γ are imaginary, and are left out."]}}, "dielectric_response": {"method": "Perturbation theory in r²SCAN+rVV10 by our DFT code, on a shifted 2×2×2 mesh, with the ions' part from the harmonic modes at Γ. One soft mode can dominate that part in a cell.", "known_error": "These weren't themselves checked against measurements. In 356 oxide cells both constants were a median 2% above those of a method in VASP, whose static constant erred by about 25% against measured oxides. That one was 1.6 to 1.8 times too high for five of nine films with much La or Zr, and only 0.4 to 0.6 of the four highest measured constants, those of Nb₂O₅, SrTa₂O₆, LaLuO₃ and a bismuth borate.", "electronic_dielectric_constant": 4.29, "static_dielectric_constant": 17.7, "mean_born_charges_e": {"Al": 2.82, "Hf": 4.63, "N": -2.85, "O": -2.4, "Y": 3.94}}, "run_times": ["r²SCAN+rVV10 relaxation, perturbation theory with a field and Allen–Feldman sums in our DFT code (103 atoms): 780 s on 16 vCPUs (AMD EPYC)."]}